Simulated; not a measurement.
{"formula": "Mg2TiO4", "space_group": "Fd-3m", "property": "infrared spectrum", "method": {"name": "r²SCAN, from the harmonic vibrations at Γ and the Born charges", "program": "dft", "known_error": "In our tests of r²SCAN on 200 measured infrared and Raman lines of 41 crystals, half of the frequencies were within 1.6% and nine in ten within 7%, soft ones worst, but no intensity was compared with a measurement."}, "notes": ["By symmetry, the optical modes are A1g + Eg + 3T2g, seen in Raman spectra alone; 4T1u, seen in infrared spectra alone; and 2A2u + 2Eu + T1g + 2T2u, seen in neither.", "Only a few kinds of bond are examined in naming a mode's motion, so it may also stretch others.", "The lines are at their harmonic, transverse frequencies. Stability away from Γ wasn't calculated. Intensities are areas, averaged over directions and for a mole of the formula as it's written. A relative one has the largest as 100, and is null where symmetry forbids the line. Only the main shares of the kinetic energy are given.", "The remaining notes are on the crystal's structure and ground state.", "In a wide-gap oxide of Ti, V, Nb, Ta, Mo or W, the gap in r²SCAN is typically 0 to 15% below the measured edge of absorption, by our tests."], "caution": "Some of these results are doubtful; see the notes after them.", "structure": {"origin_choice": 2, "cell": {"a": 8.378}, "sites": [["Mg", "16c", 0, 0, 0], ["Ti", "8b", 0.375, 0.375, 0.375], ["O", "32e", 0.2482, 0.2482, 0.2482]], "relaxed_in": "r²SCAN", "starting_structure": "a calculated one from the Open Quantum Materials Database"}, "values": {"infrared_active_lines": 4, "strongest_line_cm-1": 389, "its_intensity_km_per_mol": 2907, "total_intensity_km_per_mol": 5716, "highest_polar_longitudinal_frequency_cm-1": 833, "lines": [{"frequency_cm-1": 208, "symmetry": "T2u", "relative_intensity": null, "raman_active": false, "kinetic_energy": "Mg 78%, O 22%"}, {"frequency_cm-1": 218, "symmetry": "T2g", "relative_intensity": null, "raman_active": true, "kinetic_energy": "Ti 59%, O 41%", "motion": "shifts TiO₄ groups"}, {"frequency_cm-1": 263, "symmetry": "T1u", "relative_intensity": 0, "raman_active": false, "kinetic_energy": "Mg 35%, O 34%, Ti 32%", "motion": "bends TiO₄ groups"}, {"frequency_cm-1": 307, "symmetry": "T1g", "relative_intensity": null, "raman_active": false, "kinetic_energy": "O 100%", "motion": "turns TiO₄ groups"}, {"frequency_cm-1": 334, "symmetry": "Eu", "relative_intensity": null, "raman_active": false, "kinetic_energy": "Mg 98%"}, {"frequency_cm-1": 334, "symmetry": "Eg", "relative_intensity": null, "raman_active": true, "kinetic_energy": "O 100%", "motion": "bends TiO₄ groups"}, {"frequency_cm-1": 389, "symmetry": "T1u", "relative_intensity": 100, "raman_active": false, "kinetic_energy": "Mg 55%, O 45%", "motion": "stretches Mg–O"}, {"frequency_cm-1": 403, "symmetry": "T2u", "relative_intensity": null, "raman_active": false, "kinetic_energy": "O 78%, Mg 22%", "motion": "turns TiO₄ groups"}, {"frequency_cm-1": 422, "symmetry": "T1u", "relative_intensity": 5, "raman_active": false, "kinetic_energy": "Mg 77%, O 20%", "motion": "stretches Mg–O"}, {"frequency_cm-1": 496, "symmetry": "Eu", "relative_intensity": null, "raman_active": false, "kinetic_energy": "O 98%", "motion": "bends TiO₄ groups"}, {"frequency_cm-1": 507, "symmetry": "T2g", "relative_intensity": null, "raman_active": true, "kinetic_energy": "O 93%", "motion": "bends TiO₄ groups"}, {"frequency_cm-1": 527, "symmetry": "A2u", "relative_intensity": null, "raman_active": false, "kinetic_energy": "Mg 100%", "motion": "stretches Mg–O"}, {"frequency_cm-1": 636, "symmetry": "T2g", "relative_intensity": null, "raman_active": true, "kinetic_energy": "O 66%, Ti 34%", "motion": "stretches Ti–O antisymmetrically"}, {"frequency_cm-1": 652, "symmetry": "T1u", "relative_intensity": 92, "raman_active": false, "kinetic_energy": "O 61%, Ti 35%", "motion": "stretches Ti–O antisymmetrically"}, {"frequency_cm-1": 762, "symmetry": "A2u", "relative_intensity": null, "raman_active": false, "kinetic_energy": "O 100%", "motion": "stretches Ti–O symmetrically"}, {"frequency_cm-1": 781, "symmetry": "A1g", "relative_intensity": null, "raman_active": true, "kinetic_energy": "O 100%", "motion": "stretches Ti–O symmetrically"}]}, "ground_state": {"method": "r²SCAN", "program": "dft", "energy_above_hull_meV_per_atom": 0, "magnetic_order": "none"}, "notes_on_the_results": {"notes": ["The second strongest line, at 652 cm⁻¹, is 92% as strong as the strongest, so a small error could make them change places.", "The Born charges, as means over directions and each element's atoms, are 2.33 for Mg, 3.56 for Ti and −2.05 for O. A line's dipole needn't follow from the mean Born charges, since their principal values run from 1.60 to 2.69 for Mg and from −3.21 to −1.48 for O. A flat surface's strongest phonon polariton, at which the permittivity is −1, lies at 790 cm⁻¹."]}, "run_times": {"this_property": ["r²SCAN DFPT Γ-point phonons, permittivity and Born charges with their ground state (14 atoms, 4×4×4 k-mesh, further k-points of its own for the field's response): 22 s on 16 vCPUs (AMD EPYC)."]}}